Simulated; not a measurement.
{"formula": "Cs4Ce3PuSe8", "space_group": "R-3m", "property": "effective masses", "method": {"name": "r²SCAN+rVV10 without spin–orbit coupling or phonons, as the bare bands' conductivity masses, averaged over each edge's carriers at 300 K", "program": "The DFT code and BoltzTraP2 26.3.1"}, "notes": ["A carrier's mass is the harmonic mean over directions.", "The distance to the next band is the least at one k-point, among the states within 0.1 eV of the edge.", "The masses are averaged over magnetic domains.", "A density-of-states mass is that of one band with both spins which would hold as many carriers.", "The moments are held in their order, which a real crystal may have lost at 300 K. Another order, even of nearly the same energy, can halve or double a heavy mass.", "Values are capped at 50 mₑ. A heavier mass is only rough, and the interpolation's noise can make it far too light.", "The calculated cell is nearly 4 copies of a smaller one. That folds the bands, so the next band can be the same one, brought from another wavevector.", "In reality an actinide's 5f bands are much changed by spin–orbit coupling and by correlation, which are left out, so the figures for any edge that is made of them are only a rough guide.", "The remaining notes are on the crystal's structure and ground state.", "r²SCAN leaves the 4f electron of trivalent Ce at the Fermi level, which can make an insulator a metal. A partly filled 4f shell has several states in r²SCAN, and a calculation can end in one that is up to 0.1 eV per atom above the lowest.", "A partly filled 5f shell has several states in r²SCAN, and a calculation can end in one that is up to 0.1 eV per atom above the lowest, with another gap and another ranking of the magnetic orders.", "r²SCAN puts the filled 5f levels of plutonium too high and the empty ones too low, so the real gap may be much wider than r²SCAN's.", "r²SCAN+rVV10 can choose the wrong magnetic order, or give one to a crystal that really has none."], "caution": "Some of these results are doubtful; see the notes after them.", "structure": {"cell": {"a": 8.785, "c": 24.88}, "sites": [["Cs", "3a", 0, 0, 0], ["Cs", "9e", 0.5, 0, 0], ["Ce", "9d", 0.5, 0, 0.5], ["Pu", "3b", 0, 0, 0.5], ["Se", "6c", 0, 0, 0.2308], ["Se", "18h", 0.168, 0.832, 0.1035]], "relaxed_in": "r²SCAN+rVV10", "starting_structure": "a calculated one from the Alexandria database"}, "values": {"electron_mass_mₑ": 21, "electron_masses_by_direction_mₑ": {"in the ab plane": 16, "along c": "over 50"}, "electron_density_of_states_mass_mₑ": 7.7, "effective_density_of_conduction_states_at_300_K_per_cm3": 5.4e+20, "distance_to_the_next_conduction_band_of_its_spin_eV": 0.02, "distance_to_the_conduction_bottom_of_the_other_spin_eV": 0.59, "hole_mass_mₑ": "over 50", "hole_masses_by_direction_mₑ": {"in the ab plane": "over 50", "along c": "over 50"}, "hole_density_of_states_mass_mₑ": 18, "effective_density_of_valence_states_at_300_K_per_cm3": 1.9e+21, "distance_to_the_next_valence_band_of_its_spin_eV": 0.0, "distance_to_the_valence_top_of_the_other_spin_eV": 0.03}, "ground_state": {"method": "r²SCAN+rVV10", "program": "dft", "energy_above_hull_meV_per_atom": 1, "magnetic_order": "ferrimagnetic", "kind_of_order_is_decided_in_this_method": false}, "notes_on_the_results": {"notes": ["Electrons: 16.0 mₑ in the ab plane and 58 along c, with a harmonic mean of 21.1. Their density-of-states mass, that of one band with both spins which would hold as many carriers as all their valleys do, is 7.70 mₑ. At the edge's own wavevector, the next band of its spin lies 0.12 eV higher. Among the states within 0.1 eV of the edge, that vertical distance falls to about 0.02 eV. The other spin's edge lies about 0.59 eV higher.", "Holes: 99 mₑ in the ab plane and 2200 along c, with a harmonic mean of 150. Their density-of-states mass, that of one band with both spins which would hold as many carriers as all their valleys do, is 18.1 mₑ. At the edge's own wavevector, the next band of its spin lies 0.05 eV lower. Among the states within 0.1 eV of the edge, that vertical distance falls to zero. The other spin's edge lies about 0.03 eV lower.", "The gap of these bands, 0.36 eV, is well under HSE06's, 2.40, so their edges may be other states than the real ones, or have other shapes.", "The conduction band may be cerium's 4f, which r²SCAN misplaces.", "The remaining notes are on the crystal's structure and ground state.", "The ground state's moments on plutonium are the spins alone, without the orbital moments that spin–orbit coupling brings. The real moments on plutonium, and their order, may be quite different, or they may vanish.", "The magnetic order is undecided, since the lowest states are too close to rank with confidence."], "on_the_method": {"known_error": "We have no test on magnets or on bands as narrow as its electrons' and holes', whose masses depend strongly on the functional, and whose real carriers often hop as small polarons."}}, "run_times": {"this_property": ["r²SCAN+rVV10 single point with band energies, 4 runs (16 atoms, 108 k-points, spin-polarised): from 3.4 min (bands at 175 k-points) to 15 min (bands at 320 k-points) on 16 vCPUs, summing to 35 min.", "BoltzTraP2, band interpolation and Boltzmann transport (16 atoms, 7 bands, 168 irreducible k-points): 3 s on 4 vCPUs (AMD EPYC).", "Together these used 9.4 vCPU-hours."]}}